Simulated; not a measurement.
{"formula": "Cu2Ti3W(PO4)6", "space_group": "P1", "property": "magnetic ground state among collinear orders", "method": {"name": "r²SCAN+U (U = 1.4 eV on Ti and 3 eV on W)", "program": "dft", "known_error": "On oxides and halides with a U in our tests, it told rightly whether a magnet has a net moment or is an antiferromagnet in 158 of 184, missed measured ordered moments by 0.3 μB on average, and gave an order to 10 of 11 that really have none. Its competing phases and elements may have used any of our builds. Put on one zero, their energies agreed within 0.13 meV per atom in nine of ten, but about one magnetic run in fifty ended in another state."}, "notes": ["The moments are spins alone, and a site's is that within a sphere whose radius is about 0.4 of its atom's shortest bond. That holds only a third to three quarters of a 4d or 5d ion's spin.", "The values with spin–orbit coupling rest on a further run, with no atom moved and the spins started along c. All the others leave it out.", "r²SCAN binds monovalent Cu in oxides too weakly against divalent Cu and the metal, by about 0.1 eV for each Cu atom in our test against measurement. So it makes Cu₂O unstable against CuO and Cu, though the real one is stable.", "The gap in r²SCAN+U may be too narrow, but a U on Mo or W can also open a gap in a crystal that is really a metal.", "The magnetic orders were compared without spin–orbit coupling, which is strong on W, and can change which is lowest.", "With a U, an order of the d orbitals can distort a crystal far more than it really does."], "caution": "Some of these results are doubtful; see the notes after them.", "structure": {"cell": {"a": 8.637, "b": 8.64, "c": 8.705, "alpha": 60.25, "beta": 60.41, "gamma": 60.25}, "sites": [["Cu", "1a", 0, 0, 0], ["Cu", "1a", 0.267, 0.7408, 0.517], ["Ti", "1a", 0.2103, 0.4517, 0.932], ["Ti", "1a", 0.4946, 0.7382, 0.0797], ["Ti", "1a", 0.9793, 0.2539, 0.5822], ["W", "1a", 0.7028, 0.9651, 0.4257], ["P", "1a", 0.1068, 0.6304, 0.2577], ["P", "1a", 0.3111, 0.1418, 0.756], ["P", "1a", 0.3791, 0.0686, 0.256], ["P", "1a", 0.5961, 0.5649, 0.7554], ["P", "1a", 0.8114, 0.3593, 0.2534], ["P", "1a", 0.8829, 0.8548, 0.7579], ["O", "1a", 0.0519, 0.4795, 0.4442], ["O", "1a", 0.0764, 0.6928, 0.7606], ["O", "1a", 0.1255, 0.1452, 0.7609], ["O", "1a", 0.1583, 0.5766, 0.0924], ["O", "1a", 0.2124, 0.1169, 0.4248], ["O", "1a", 0.2692, 0.329, 0.7692], ["O", "1a", 0.2689, 0.6677, 0.2451], ["O", "1a", 0.3514, 0.2185, 0.0723], ["O", "1a", 0.36, 0.9733, 0.9255], ["O", "1a", 0.3961, 0.8752, 0.2671], ["O", "1a", 0.4284, 0.5379, 0.7668], ["O", "1a", 0.466, 0.1267, 0.573], ["O", "1a", 0.5545, 0.6065, 0.9266], ["O", "1a", 0.5661, 0.0463, 0.2561], ["O", "1a", 0.6257, 0.5209, 0.2441], ["O", "1a", 0.6359, 0.7305, 0.5765], ["O", "1a", 0.7249, 0.8037, 0.9377], ["O", "1a", 0.7677, 0.385, 0.7478], ["O", "1a", 0.8024, 0.1811, 0.264], ["O", "1a", 0.8449, 0.3245, 0.427], ["O", "1a", 0.853, 0.8824, 0.5859], ["O", "1a", 0.9028, 0.0299, 0.7394], ["O", "1a", 0.937, 0.8202, 0.2422], ["O", "1a", 0.9754, 0.4061, 0.0777]], "relaxed_in": "r²SCAN+U (U = 1.4 eV on Ti and 3 eV on W)", "starting_structure": "a calculated one from the Materials Project"}, "values": {"magnetic_order": "ferromagnetic", "kind_of_order_is_decided_in_this_method": false, "net_moment_μB_per_formula_unit": 2.0, "magnetisation_T": 0.05, "site_moments_μB": {"W": 0.93}, "with_spin_orbit": {"sizes_of_spin_moments_μB": {"W": 0.91}, "net_spin_moment_μB_per_formula_unit": 1.96}, "without_it_on_the_same_k_points": {"sizes_of_spin_moments_μB": {"W": 0.93}, "net_spin_moment_μB_per_formula_unit": 2.0}, "list_of_orders": [{"order": "parallel spins", "energy_meV_per_magnetic_atom": 0}, {"order": "spins opposed in all of the W–W pairs at 8.64 Å and all at 8.71 Å", "energy_meV_per_magnetic_atom": 0.0}, {"order": "spins opposed in half of the W–W pairs at 8.64 Å and all at 8.71 Å", "energy_meV_per_magnetic_atom": 0.0}, {"order": "spins opposed in half of the W–W pairs at 8.64 Å and none at 8.71 Å", "energy_meV_per_magnetic_atom": 0.1}]}, "ground_state": {"method": "r²SCAN+U", "program": "dft", "energy_above_hull_meV_per_atom": 42}, "notes_on_the_results": {"notes": ["By their coarse meshes of k-points, the list's energies can be several meV off.", "The crystal's relaxation moved far from the starting structure.", "The crystal's relaxation began in space group R3 with 36 atoms in the primitive cell, and didn't keep that symmetry.", "The magnetic order is undecided, since the lowest states are too close to rank with confidence. One of them has opposed spins and no net moment, and the values are for another. The spins lie 8.6 Å or more apart and hardly couple, so they would be paramagnetic at all but the lowest temperatures.", "This is the lowest state found from nine collinear starts. The list's distances and energies, per W, are from rougher runs with fewer k-points, on the structure relaxed from parallel spins. With the full k-points, and relaxed only where that promised a gain, the best other state lies within 0.1 meV per W of it. The list leaves out further states, from +0.1 up.", "The electrons with a U may settle in several states, and this is the lowest that a search found in this cell. The orbitals with a U have less symmetry than the starting structure, and the atoms were free to follow. A run that starts from free atoms' orbitals, with high parallel spins, ends instead in a metal. That lies 7 meV per atom above the lowest state that a search of the orbitals finds, with both on a starting guess that a learned potential had relaxed and DFT hadn't."]}}